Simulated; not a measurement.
{"formula": "EuV2O6(IO3)", "space_group": "Pbcm", "property": "Mössbauer parameters", "of": {"nucleus": "151Eu"}, "method": {"name": "r²SCAN", "program": "dft", "known_error": "In our tests its isomer shifts missed 26 measured ones by 1.3 mm/s on average, of a range of 14."}, "notes": ["The parameters are for atoms at rest. Velocities are for the γ ray of 21.54 keV. The coupling is eQVzz, for the ground level's tabulated quadrupole moment Q of +903 mb (Stone, IAEA, INDC(NDS)-0833, 2021).", "The isomer shift is against EuF₃, from the density at the nucleus by a straight line that is fitted to the measured shifts of 26 sites. It spreads the shifts of Eu(II) about half as widely again as they are measured. For Eu(III) it has held only in oxides and a fluoride. Beside Cl and Br, r²SCAN left that ion partly divalent, and its shift 4 mm/s too low. We haven't compared this nucleus's calculated couplings with measured ones.", "Spin–orbit coupling is left out, which can move the gradients at and beside Eu and I. In our tests it moved some heavy elements' by next to nothing, and Bi's in Bi₂Se₃ by over half.", "The gradients are those of the magnetic state, whose order, uneven filling of the orbitals or slight distortion can give a site a gradient or an asymmetry that the structure's symmetry forbids.", "The remaining notes are on the crystal's structure and ground state.", "r²SCAN puts Eu's filled 4f levels too high, which narrows the gap of a compound of divalent Eu or closes it, and its volume can be 5% too small. It also binds trivalent Eu too weakly, by about 0.6 eV for each Eu atom beyond its usual error, in our test against measurement.", "Beside the open 4f shell of trivalent Ce, Eu or Yb, the gap in r²SCAN usually opens at the 4f levels, and was 4 to 8 times too narrow in our tests on five oxides.", "r²SCAN can choose the wrong magnetic order, or give one to a crystal that really has none."], "caution": "The crystal's structure or ground state is in some doubt; see the notes after the results.", "values": {"sites": {"Eu": {"isomer_shift_mm_per_s": 0.7, "quadrupole_coupling_mm_per_s": null}}}, "structure": {"cell": {"a": 6.971, "b": 14.329, "c": 7.187}, "sites": [["Eu", "4d", 0.1499, 0.0463, 0.25], ["V", "4c", 0.4642, 0.25, 0], ["V", "4d", 0.1765, 0.7708, 0.25], ["I", "4d", 0.2962, 0.4446, 0.25], ["O", "4c", 0.7422, 0.25, 0], ["O", "4d", 0.0066, 0.6921, 0.25], ["O", "4d", 0.0779, 0.8754, 0.25], ["O", "4d", 0.4721, -0.0012, 0.25], ["O", "4d", 0.4672, 0.7795, 0.25], ["O", "8e", 0.1733, 0.5122, 0.0691], ["O", "8e", 0.3297, 0.1575, 0.0454]], "relaxed_in": "r²SCAN", "starting_structure": "a measured one from the Crystallography Open Database"}, "ground_state": {"method": "r²SCAN", "program": "dft", "energy_above_hull_meV_per_atom": 8, "magnetic_order": "ferromagnetic", "kind_of_order_is_decided_in_this_method": false}, "notes_on_the_results": {"notes": ["At Eu the calculation gives a quadrupole coupling eQVzz of −6.79 mm/s, from Vzz = −5.40 towards a neighbouring O and η = 0.42, with Vzz in 10²¹ V/m².", "No quadrupole coupling is given as a value, since the f shell isn't half full, and this calculation can't be relied on for which of its orbitals are filled.", "No hyperfine field is given, since in our tests at Eu and Gd its contact part was 3 to 8 times the whole measured field.", "The remaining notes are on the crystal's structure and ground state.", "Its Eu has a moment of about 6 μB, which marks it as trivalent, or nearly so. The real trivalent ion has no moment in its ground state, since its orbital moment, which is left out here, cancels its spin. r²SCAN also puts its one empty majority-spin 4f level at or just above the Fermi level, which closes any real gap or makes it far too narrow.", "The magnetic order is undecided, since the lowest states are too close to rank with confidence.", "A distortion to a lower symmetry shifts atoms by up to 0.03 Å, which is averaged out in the structure that is given.", "The ground state's band edges weren't searched for again with spin–orbit coupling, so its gap with that may be too wide."]}, "run_times": {"this_property": ["r²SCAN single point with electric field gradients, with its SCF unconverged (104 atoms, 32 k-points, spin-polarised): 40 min on 16 vCPUs (AMD EPYC).", "r²SCAN single point with electric field gradients (104 atoms, 32 k-points, spin-polarised): 42 min on 16 vCPUs (Intel Xeon).", "Together these used 22 vCPU-hours."]}}